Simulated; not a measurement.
{"formula": "Tm2SiO5", "space_group": "P2_1/c", "property": "lattice thermal conductivity", "of": {"temperature_K": 600}, "method": {"name": "the phonons' Boltzmann equation with three-phonon, four-phonon and isotope scattering, and wave-like tunnelling between branches, on forces from r²SCAN", "program": "Our DFT code, phono3py 4.13 and FourPhonon 1.3, with our own scripts for the force constants", "known_error": "In our test of r²SCAN near 300 K on 7 crystals with such strongly damped phonons, it was typically a factor of 1.4 from the measured value, and mostly too low."}, "notes": ["The conductivity is a mean over directions, for the perfect lattice as it is at 0 K, whether or not that survives to this temperature.", "The force constants were fitted to the forces in 70 randomly displaced supercells, with Born charges found by perturbation theory in our DFT code with r²SCAN.", "The strongest bonds set the cubic forces' share, which says little of a loosely held atom.", "The carriers' medians are weighted by the heat that each mode carries, and that of the free path needn't be the product of the other two. These medians follow whichever modes still carry the heat, so more scattering can raise them.", "Branches are counted from the lowest at each wavevector.", "The phonons' mesh has 175 wavevectors, and a listed mode's share of the heat is that of all its equivalent wavevectors together. The modes nearest Γ also stand for the longer waves that the mesh misses, so their shares, and those of the lowest frequencies, depend on the mesh.", "Tunnelling between branches is in the conductivity, and is left out of the shares of the heat and of the medians.", "The 4f levels of Tm, which scatter phonons and hold heat in a real crystal, are left out.", "An element's sites are numbered in the order in which the structure lists them.", "Wavevectors q are in the reciprocal axes of the conventional cell.", "Our tests of these vibrations against measurement had no crystal with a partly filled 4f shell in the core.", "The remaining notes are on the crystal's structure and ground state.", "A real form can lie above another if it is made at high pressure or temperature. DFT can also misrank two forms, as r²SCAN puts rutile above anatase, and hcp Co above bcc.", "Tm is calculated as trivalent, with its 4f electrons held in the core, so their moment and levels are left out. Its PAW file is pslibrary's, regenerated with an added f projector that was set by agreement with VASP.", "Tm's empty 4f level may really lie below the conduction band, and narrow the gap.", "The gap in r²SCAN is usually too narrow, unless a real 4f level lies inside it."], "caution": "Some of these results are doubtful; see the notes after them.", "structure": {"cell": {"a": 9.001, "b": 6.679, "c": 6.599, "beta": 103.45}, "sites": [["Tm", "4e", 0.031, 0.1211, 0.2315], ["Tm", "4e", 0.3623, 0.1404, 0.0296], ["Si", "4e", 0.2985, 0.5937, 0.0128], ["O", "4e", 0.1104, 0.1201, 0.931], ["O", "4e", 0.1141, 0.6416, 0.9837], ["O", "4e", 0.2888, 0.0654, 0.3176], ["O", "4e", 0.3644, 0.0597, 0.7028], ["O", "4e", 0.3975, 0.7076, 0.5106]], "relaxed_in": "r²SCAN", "starting_structure": "a measured one from the Crystallography Open Database"}, "values": {"conductivity_W_per_m_K": 2.1, "conductivity_by_axis_W_per_m_K": {"a": 1.6, "b": 2.5, "c": 2.4}, "principal_conductivities_W_per_m_K": [1.4, 2.5, 2.5], "isotopically_pure_conductivity_W_per_m_K": 2.1, "conductivity_in_100_nm_grains_W_per_m_K": 1.8, "conductivity_by_axis_within_one_100_nm_grain_W_per_m_K": {"a": 1.4, "b": 2.1, "c": 2.0}, "frequency_below_which_heat_is_carried_in_100_nm_grains_cm-1": {"50%": 59, "90%": 359}, "percent_of_heat_by_the_lowest_three_branches_in_100_nm_grains": 66, "lattice_thermal_diffusivity_mm2_per_s": 0.68, "isochoric_heat_capacity_MJ_per_m3_K": 3.09, "heat_carriers": {"median_free_path_nm": 16, "median_speed_km_per_s": 2.7, "median_lifetime_ps": 5.1, "percent_of_heat_capacity_that_carries_half_the_heat": 0.49}, "frequency_below_which_heat_is_carried_cm-1": {"50%": 52, "90%": 257}, "percent_of_heat_by_frequency_cm-1": {"0 to 100": 78, "100 to 200": 11, "200 to 300": 2, "300 to 400": 2, "400 to 500": 2, "500 to 600": 2, "over 600": 3}, "percent_of_heat_by_branch": {"1": 26, "2": 28, "3": 19, "4": 2, "5": 1, "6": 1, "7 to 96": 23}, "modes_that_carry_the_most_heat": [{"branch": 2, "at": "q = (0, 1/5, 0)", "equivalent_wavevectors": 2, "frequency_cm-1": 33, "speed_km_per_s": 3.1, "lifetime_ps": 26, "percent_of_heat": 4.7}, {"branch": 3, "at": "q = (0, 1/5, 0)", "equivalent_wavevectors": 2, "frequency_cm-1": 59, "speed_km_per_s": 5.0, "lifetime_ps": 8.6, "percent_of_heat": 4.2}, {"branch": 1, "at": "q = (1/5, 0, −1/7)", "equivalent_wavevectors": 2, "frequency_cm-1": 31, "speed_km_per_s": 3.2, "lifetime_ps": 23, "percent_of_heat": 3.2}, {"branch": 2, "at": "q = (0, 0, 1/7)", "equivalent_wavevectors": 2, "frequency_cm-1": 24, "speed_km_per_s": 3.2, "lifetime_ps": 24, "percent_of_heat": 3.1}, {"branch": 2, "at": "q = (1/5, 0, −1/7)", "equivalent_wavevectors": 2, "frequency_cm-1": 32, "speed_km_per_s": 3.5, "lifetime_ps": 17, "percent_of_heat": 2.7}, {"branch": 3, "at": "q = (1/5, 0, 0)", "equivalent_wavevectors": 2, "frequency_cm-1": 39, "speed_km_per_s": 4.9, "lifetime_ps": 8.4, "percent_of_heat": 2.6}, {"branch": 1, "at": "q = (0, 1/5, 1/7)", "equivalent_wavevectors": 4, "frequency_cm-1": 33, "speed_km_per_s": 3.1, "lifetime_ps": 8.7, "percent_of_heat": 2.4}, {"branch": 3, "at": "q = (0, 1/5, 1/7)", "equivalent_wavevectors": 4, "frequency_cm-1": 69, "speed_km_per_s": 4.0, "lifetime_ps": 5.1, "percent_of_heat": 2.4}], "heat_capacity_weighted_anharmonic_linewidth_percent_of_frequency": 4.2, "cubic_forces_at_classical_thermal_displacements_percent_of_harmonic": 19, "four_phonon_percent_of_heat_carrying_phonons_scattering": 13, "tunnelling_percent_of_conductivity": 29}, "ground_state": {"method": "r²SCAN", "program": "our DFT code", "energy_above_hull_meV_per_atom": 16, "magnetic_order_without_4f_moments": "none"}, "notes_on_the_results": {"notes": ["The direction of the lowest principal value lies 8° from the normal to b and c.", "The conductivity would be 11% higher without four-phonon scattering, and unchanged in the relaxation-time approximation.", "Our own correction for the longest sound waves, which phono3py's mesh samples poorly, gives 13% of the conductivity.", "The grains' walls are taken to scatter every phonon. The conductivity in grains includes 0.62 W/(m K) of tunnelling, which was calculated again with the walls' scattering added to the modes' widths. The values by axis within one grain include tunnelling.", "Tunnelling isn't calculated again for the mean values without four-phonon scattering and with one isotope of each element, but is held at 0.62 W/(m K).", "By the fitted force constants, the lowest optical mode at Γ is 72 cm⁻¹, moving the atoms mostly along c, with 85% of its kinetic energy on Tm (84% on Tm2) and 11% on O; and the lowest mode of the waves that double the cell, at q = (1/2, 0, 0), is 16 cm⁻¹, moving the atoms mostly along c, with 81% of its kinetic energy on Tm (46% on Tm2 and 35% on Tm1) and 14% on O. Under 40 cm⁻¹ the fit can be off by tens of cm⁻¹, and can hide a weak instability. A mode can be low because its atoms are heavy, so these shares needn't show which atom is held most loosely.", "At 600 K its phonons are strongly damped. Heat then also shifts their frequencies, which is left out, and can change the value by a third or more.", "A separate calculation of its harmonic spectrum, by frozen waves, found no imaginary mode at its own wavevectors.", "The remaining notes are on the crystal's structure and ground state.", "The crystal lies 16 meV per atom above another structure of this formula, one built by analogy with a form of Er₂SiO₅, in space group C2/c."]}, "run_times": {"this_property": ["Drawing of randomly displaced supercells: 5 s on 4 vCPUs (AMD EPYC).", "Our DFT code, r²SCAN single point, 74 runs: from 9 s (96 atoms, 4 k-points) to 46 s (160 atoms, 6 k-points) on 16 vCPUs (AMD EPYC), summing to 26 min.", "Our DFT code, r²SCAN DFPT permittivity and Born charges with their ground state (32 atoms, 24 k-points, 96-point k-mesh for the field's response in a reduced basis): 4.2 min on 16 vCPUs (AMD EPYC).", "phono3py and FourPhonon, phonon Boltzmann transport with three-phonon scattering and randomly sampled four-phonon processes, after a fit of force constants to given forces (32 atoms, 175 three-phonon q-points): 11 min on 16 vCPUs (AMD EPYC).", "Together these used 11 vCPU-hours."]}}